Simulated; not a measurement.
{"subject": "A step of wet etching: the Si–C bond of SiF₃–CH₃, attacked in water by H₃PO₄, with 3 further water molecules", "context": "The cluster is a free molecule that stands for one site of a low-k organosilicate, with no lattice to hold it. The etchant is met in hot phosphoric acid. Clusters and etchants are crossed systematically, so this needn't be a workable etch, and one step's rate isn't a film's etch rate.", "cluster_smiles": "F[Si:1](F)(F)[CH3:2]", "etchant_smiles": "[OH:3]P(O)(O)=O", "numbered_atoms": "1 is the centre, 2 leaves it, and 3 or an atom like it attacks. Protons on N, O, S and halogens are free to move, so the names are of the starting forms.", "total_charge": 0, "method": {"search": "A learned potential (OrbMol-v2), with a correction for the solvent that we fitted to DFT, searched at random for the complexes, intermediates and saddles, with protons passing directly or by way of the other molecules. It kept only paths on which the named etchant breaks the named bond, though a water may bind the centre too, and which leave the cluster's other bonds whole. So an attack by another of the molecules, on another bond or on a capping group may be faster. Most of that search ran on a quicker network that we taught to copy the potential, which then refined the lowest. All structures are closed shells, so no path by way of radicals, or of the solid's own electrons and holes, was searched.", "structures_and_vibrations": "B3LYP-D4 in PySCF, in a C-PCM continuum of water with SMD's radii (but at least 2 Å for metals), then converged the lowest candidates, followed each saddle downhill to both its ends by relaxations in short steps, and gave the vibrations, by differences of its forces. Its basis is def2-SVP on H to F, and def2-TZVP on heavier atoms without the main groups' f functions, with diffuse functions on N, chalcogens and halogens. Every structure, vibration and energy here is from DFT or beyond. ", "energies": "Final energies are single points by PySCF, in the def2-TZVPD basis with density fitting, in SMD's continuum of water at 25 °C, with SMD18's radii for Br and I and at least 2 Å for each metal. Elements past Kr have def2's scalar-relativistic core potentials, and there is no other relativity, no spin–orbit coupling and no counterpoise correction. The second continuum is C-PCM, with 1.2 times the van der Waals radii (1.32 Å for H, and at least 2.4 Å for metals) and no surface tensions. The values in a vacuum are on the same structures. There most ions with two or more negative charges don't bind their last electrons, which only the basis holds in. CCSD(T) is a composite estimate of its basis limit in a vacuum, with ωB97M-V's solvation energy added: Hartree–Fock in quadruple zeta, MP2's correlation extrapolated from triple and quadruple zeta (both by PySCF), and Psi4's DLPNO-CCSD(T) less its local MP2 in triple zeta, with its normal cut-offs, but for a tight one on pairs and looser ones on triples. The bases are jun-cc-pV(n+d)Z for H, B to F and Al to Cl, cc-pwCVnZ for the d block, and aug-cc-pwCVnZ less its highest diffuse shell for the heavier p block, with core potentials from Cu on. The d block's outer cores and the heavier p block's d shells are correlated, and other cores are frozen. On 14 small reactions of ours, the local approximation was 0.014 eV (0.6% of their mean size) from canonical CCSD(T) on average, and at most 0.04 eV (3%), and bound every complex a little too weakly.", "charges_and_bond_orders": "Charges, Wiberg's bond orders (both in intrinsic atomic orbitals) and frontier levels are ωB97M-V's in SMD. Atoms are numbered by their lines in that point's own structure, and angles are in degrees.", "free_energies": "A free energy adds to each method's energy the zero-point and thermal terms of a rigid rotor and harmonic oscillator, with Grimme's free-rotor entropy for soft modes, at 1 mol/L. Each state is the lowest arrangement that was found for it, with no symmetry number or entropy of conformers, so values are for one bond. Changes of conformer and of hydrogen bonds, the moves of protons away from an intermediate's centre or within the reactants' and products' complexes, and a metal's uptake of water are all taken to be fast.", "barriers_and_rates": "The barrier is the largest rise in free energy along the path, from the separate reactants, their complex, or any intermediate that is reached before that rise's top. B3LYP-D4, with estimated thermal terms, judges which minima off the path are so reached. But where such a minimum seemed deep enough to raise the barrier, and its way in lay within about 30 kJ/mol of that top, ωB97M-V at 25 °C settles it for all methods. Every method's barrier is along the path that is lowest by ωB97M-V, which needn't be its own lowest. Rates are Eyring's, with no tunnelling or recrossing. The continuum is that of pure water at 25 °C at every temperature, which is a rough stand-in for a hot or concentrated bath, and its own entropy is counted in the energy. Bringing molecules together costs a gas's entropy here, so a barrier from the separate reactants probably grows too fast with temperature, by roughly 15 kJ/mol in 100 K, and these rates give no reliable activation energy."}, "known_errors": "These calculations missed their check against measurements, in every method. On 31 measured rates of molecules in water, ωB97M-V's barriers are 13 kJ/mol (17%) off on average, which is over a hundredfold in rate. It orders 49 of 53 clearly different pairs of molecules' rates rightly, but its differences are about as far off as the measured ones are large. Against 19 etch rates of Si, Ge and their compounds, each taken as one site's barrier, it's 27 kJ/mol (30%) off, and orders only 16 of 21 clear pairs rightly, so it doesn't predict selectivities. Its 22 activation energies are 30 kJ/mol (51%) too low on average. No molecule tested an oxidation, fluoride's attack on Si, or any bond of Si or Ge but Si–O, and nothing tested HfO₂, ZrO₂, a low-k film or any III–V compound but AlN. In our own tests, three new searches in place of the one, with an earlier and less thorough way of following them up, moved 102 barriers by 4 kJ/mol (6%) on average, 13 of them by over 10, and by at most 26. Converging and vibrating the structures again in a triple-zeta basis on every atom moved 21 smaller cases' barriers by 1.2 kJ/mol (1.4%) on average, and by at most 4. The forces leave out the grid's response. Adding it, on a finer grid, moved 34 structures' free energies by 0.3 kJ/mol on average (0.4% of a typical barrier), and by at most 3.", "separate_reactants": {"about": "The zero of every level is the cluster alone at 1 mol/L, and the etchant together with its waters at 1 mol/L, each in the continuum.", "cluster": {"centre": "Si2", "centre's_charge": 2.04, "centre's_neighbours": [{"atoms": "Si2–C1", "group": "CH₃, which leaves", "length_ang": 1.815, "bond_order": 0.85, "charge": -0.97}, {"atoms": "Si2–F3", "group": "F", "length_ang": 1.599, "bond_order": 0.65, "charge": -0.57, "hydrogen_bonds_accepted": 0, "angle_from_the_leaving_atom": 113}, {"atoms": "Si2–F4", "group": "F", "length_ang": 1.599, "bond_order": 0.65, "charge": -0.57, "hydrogen_bonds_accepted": 0, "angle_from_the_leaving_atom": 113}, {"atoms": "Si2–F5", "group": "F", "length_ang": 1.599, "bond_order": 0.65, "charge": -0.57, "hydrogen_bonds_accepted": 0, "angle_from_the_leaving_atom": 113}], "highest_filled_eV": -12.514, "lowest_empty_eV": 0.85}, "etchant_with_its_waters": {"molecules": "H₃PO₄ + 3 H₂O", "highest_filled_eV": -11.023, "imaginary_modes_counted_as_real_per_cm": ["14i"]}}, "mechanism": "associative: the centre takes a new group, and the bond breaks afterwards", "lowest_path_found": [{"point": "the reactants' complex", "molecules": "SiCH₃F₃ + H₃PO₄ + 3 H₂O", "free_energy_at_25_C_kJ_per_mol": {"ωB97M-V": 31.7, "PBE0-D3(BJ)": 32.8, "r²SCAN-D4": 29.7, "LC-ωPBE-D3(BJ)": 33.7, "ωB97M-V in C-PCM": 37.3}, "energy_without_thermal_terms_by_ωB97M-V_kJ_per_mol": -19.6, "centre": "Si2", "centre's_charge": 2.02, "centre's_neighbours": [{"atoms": "Si2–C5", "group": "CH₃, which leaves", "length_ang": 1.815, "bond_order": 0.85, "charge": -0.96}, {"atoms": "Si2–F1", "group": "F", "length_ang": 1.601, "bond_order": 0.65, "charge": -0.57, "hydrogen_bonds_accepted": 0, "angle_from_the_leaving_atom": 114}, {"atoms": "Si2–F3", "group": "F", "length_ang": 1.602, "bond_order": 0.65, "charge": -0.57, "hydrogen_bonds_accepted": 0, "angle_from_the_leaving_atom": 112}, {"atoms": "Si2–F4", "group": "F", "length_ang": 1.597, "bond_order": 0.66, "charge": -0.57, "hydrogen_bonds_accepted": 0, "angle_from_the_leaving_atom": 115}]}, {"point": "saddle 1", "what": "Between the two ends of its descents, Si2–O10 forms.", "unstable_mode_per_cm": "136i", "that_mode_mostly_changes": ["Si2–O10"], "free_energy_at_25_C_kJ_per_mol": {"ωB97M-V": 41.6, "PBE0-D3(BJ)": 44.3, "r²SCAN-D4": 38.7, "LC-ωPBE-D3(BJ)": 45.3, "ωB97M-V in C-PCM": 40.5}, "energy_without_thermal_terms_by_ωB97M-V_kJ_per_mol": -19.3, "centre": "Si2", "centre's_charge": 1.95, "centre's_neighbours": [{"atoms": "Si2–C5", "group": "CH₃, which leaves", "length_ang": 1.839, "bond_order": 0.83, "charge": -0.94}, {"atoms": "Si2–F1", "group": "F", "length_ang": 1.649, "bond_order": 0.58, "charge": -0.62, "hydrogen_bonds_accepted": 0, "angle_from_the_leaving_atom": 102}, {"atoms": "Si2–F3", "group": "F", "length_ang": 1.615, "bond_order": 0.63, "charge": -0.58, "hydrogen_bonds_accepted": 0, "angle_from_the_leaving_atom": 121}, {"atoms": "Si2–F4", "group": "F", "length_ang": 1.616, "bond_order": 0.63, "charge": -0.58, "hydrogen_bonds_accepted": 0, "angle_from_the_leaving_atom": 121}, {"atoms": "Si2–O10", "group": "O(P)", "length_ang": 2.221, "bond_order": 0.23, "charge": -0.99, "hydrogen_bonds_accepted": 1, "angle_from_the_leaving_atom": 84}]}, {"point": "intermediate 1", "what": "an adduct", "molecules": "SiCH₆PO₄F₃ + 3 H₂O", "free_energy_at_25_C_kJ_per_mol": {"ωB97M-V": 34.8, "PBE0-D3(BJ)": 34.4, "r²SCAN-D4": 29.9, "LC-ωPBE-D3(BJ)": 34.3, "ωB97M-V in C-PCM": 32.1}, "energy_without_thermal_terms_by_ωB97M-V_kJ_per_mol": -23.8, "centre": "Si2", "centre's_charge": 1.93, "centre's_neighbours": [{"atoms": "Si2–C5", "group": "CH₃, which leaves", "length_ang": 1.853, "bond_order": 0.8, "charge": -0.94}, {"atoms": "Si2–F1", "group": "F", "length_ang": 1.688, "bond_order": 0.53, "charge": -0.64, "hydrogen_bonds_accepted": 0, "angle_from_the_leaving_atom": 97}, {"atoms": "Si2–F3", "group": "F", "length_ang": 1.65, "bond_order": 0.58, "charge": -0.58, "hydrogen_bonds_accepted": 1, "angle_from_the_leaving_atom": 122}, {"atoms": "Si2–F4", "group": "F", "length_ang": 1.637, "bond_order": 0.61, "charge": -0.6, "hydrogen_bonds_accepted": 0, "angle_from_the_leaving_atom": 121}, {"atoms": "Si2–O10", "group": "O(P)", "length_ang": 1.883, "bond_order": 0.42, "charge": -0.97, "hydrogen_bonds_accepted": 0, "angle_from_the_leaving_atom": 90}]}, {"point": "saddle 2", "what": "Between the two ends of its descents, Si2–O13 forms, Si2–C5 breaks and H24 moves from O13 to C5.", "unstable_mode_per_cm": "1038i", "that_mode_mostly_changes": ["O13–H24", "C5–H24"], "free_energy_at_25_C_kJ_per_mol": {"ωB97M-V": 161.1, "PBE0-D3(BJ)": 154.4, "r²SCAN-D4": 140.4, "LC-ωPBE-D3(BJ)": 158.5, "ωB97M-V in C-PCM": 162.8}, "energy_without_thermal_terms_by_ωB97M-V_kJ_per_mol": 99.8, "centre": "Si2", "centre's_charge": 2.0, "centre's_neighbours": [{"atoms": "Si2–C5", "group": "CH₄, which leaves", "length_ang": 2.036, "bond_order": 0.44, "charge": -0.86}, {"atoms": "Si2–F1", "group": "F", "length_ang": 1.621, "bond_order": 0.63, "charge": -0.58, "hydrogen_bonds_accepted": 0, "angle_from_the_leaving_atom": 116}, {"atoms": "Si2–F3", "group": "F", "length_ang": 1.662, "bond_order": 0.55, "charge": -0.62, "hydrogen_bonds_accepted": 0, "angle_from_the_leaving_atom": 86}, {"atoms": "Si2–F4", "group": "F", "length_ang": 1.674, "bond_order": 0.53, "charge": -0.61, "hydrogen_bonds_accepted": 1, "angle_from_the_leaving_atom": 86}, {"atoms": "Si2–O8", "group": "O(P)", "length_ang": 1.674, "bond_order": 0.65, "charge": -0.96, "hydrogen_bonds_accepted": 0, "angle_from_the_leaving_atom": 131}, {"atoms": "Si2–O13", "group": "OH₂", "length_ang": 3.099, "bond_order": 0, "charge": -0.71, "hydrogen_bonds_accepted": 1, "angle_from_the_leaving_atom": 58}], "other_changing_bonds": [{"atoms": "C5–H24", "length_ang": 1.293, "bond_order": 0.51}, {"atoms": "O13–H24", "length_ang": 1.386, "bond_order": 0.28}]}, {"point": "the products' complex", "molecules": "SiH₃PO₅F₃⁻ + CH₄ + H₃O⁺ + H₂O", "free_energy_at_25_C_kJ_per_mol": {"ωB97M-V": -42.2, "PBE0-D3(BJ)": -37.2, "r²SCAN-D4": -52.7, "LC-ωPBE-D3(BJ)": -42.2, "ωB97M-V in C-PCM": -37.8}, "energy_without_thermal_terms_by_ωB97M-V_kJ_per_mol": -102.9, "centre": "Si2", "centre's_charge": 2.02, "centre's_neighbours": [{"atoms": "Si2–C5", "group": "CH₄, which leaves", "length_ang": 4.358, "bond_order": 0, "charge": -0.67}, {"atoms": "Si2–F1", "group": "F", "length_ang": 1.709, "bond_order": 0.5, "charge": -0.62, "hydrogen_bonds_accepted": 1}, {"atoms": "Si2–F3", "group": "F", "length_ang": 1.676, "bond_order": 0.53, "charge": -0.64, "hydrogen_bonds_accepted": 0}, {"atoms": "Si2–F4", "group": "F", "length_ang": 1.627, "bond_order": 0.62, "charge": -0.59, "hydrogen_bonds_accepted": 0}, {"atoms": "Si2–O10", "group": "O(P)", "length_ang": 1.688, "bond_order": 0.6, "charge": -0.97, "hydrogen_bonds_accepted": 0}, {"atoms": "Si2–O11", "group": "OH", "length_ang": 1.679, "bond_order": 0.67, "charge": -0.85, "hydrogen_bonds_accepted": 1}]}], "barrier": {"at_25_C_kJ_per_mol": {"ωB97M-V": 161.1, "PBE0-D3(BJ)": 154.4, "r²SCAN-D4": 140.4, "LC-ωPBE-D3(BJ)": 158.5, "ωB97M-V in C-PCM": 162.8}, "range_over_the_methods_kJ_per_mol": 22.4, "that_range_as_percent_of_ωB97M-V's_barrier": 14, "by_ωB97M-V_it_runs": "from the separate reactants to saddle 2", "its_parts_by_ωB97M-V_kJ_per_mol": {"energy_in_a_vacuum": 35.8, "the_continuum": 64.0, "zero_point_energy": 1.4, "thermal_enthalpy": -4.6, "minus_T_times_entropy": 64.5}, "the_same_rise_by_the_structures'_B3LYP-D4_kJ_per_mol": 165.2}, "rates": [{"celsius": 25, "barrier_by_ωB97M-V_kJ_per_mol": 161.1, "log10_of_the_rate_per_second_with_1_mol_per_L_of_etchant": {"ωB97M-V": -15.4, "PBE0-D3(BJ)": -14.3, "r²SCAN-D4": -11.8, "LC-ωPBE-D3(BJ)": -15.0, "ωB97M-V in C-PCM": -15.7}, "log10_of_the_dilute_rate_constant_from_the_separate_reactants_by_ωB97M-V_L_per_mol_s": -15.4}, {"celsius": 80, "barrier_by_ωB97M-V_kJ_per_mol": 172.9, "log10_of_the_rate_per_second_with_1_mol_per_L_of_etchant": {"ωB97M-V": -12.7, "PBE0-D3(BJ)": -11.7, "r²SCAN-D4": -9.6, "LC-ωPBE-D3(BJ)": -12.3, "ωB97M-V in C-PCM": -13.0}}, {"celsius": 160, "barrier_by_ωB97M-V_kJ_per_mol": 189.9, "log10_of_the_rate_per_second_with_1_mol_per_L_of_etchant": {"ωB97M-V": -10.0, "PBE0-D3(BJ)": -9.1, "r²SCAN-D4": -7.5, "LC-ωPBE-D3(BJ)": -9.6, "ωB97M-V in C-PCM": -10.2}}], "other_minima": [{"point": "intermediate 2", "what": "an adduct", "molecules": "SiCH₅OF₃ + H₃PO₄ + 2 H₂O", "free_energy_at_25_C_kJ_per_mol": {"ωB97M-V": 48.3, "PBE0-D3(BJ)": 50.4, "r²SCAN-D4": 48.0, "LC-ωPBE-D3(BJ)": 50.1, "ωB97M-V in C-PCM": 55.0}, "energy_without_thermal_terms_by_ωB97M-V_kJ_per_mol": -14.6, "centre": "Si2", "centre's_charge": 1.94, "centre's_neighbours": [{"atoms": "Si2–C5", "group": "CH₃, which leaves", "length_ang": 1.849, "bond_order": 0.81, "charge": -0.94}, {"atoms": "Si2–F1", "group": "F", "length_ang": 1.674, "bond_order": 0.55, "charge": -0.63, "hydrogen_bonds_accepted": 0, "angle_from_the_leaving_atom": 98}, {"atoms": "Si2–F3", "group": "F", "length_ang": 1.65, "bond_order": 0.58, "charge": -0.57, "hydrogen_bonds_accepted": 1, "angle_from_the_leaving_atom": 120}, {"atoms": "Si2–F4", "group": "F", "length_ang": 1.631, "bond_order": 0.61, "charge": -0.59, "hydrogen_bonds_accepted": 0, "angle_from_the_leaving_atom": 124}, {"atoms": "Si2–O13", "group": "OH₂", "length_ang": 1.942, "bond_order": 0.38, "charge": -0.71, "hydrogen_bonds_accepted": 0, "angle_from_the_leaving_atom": 89}]}], "net_reaction": {"about": "That bond's reaction with the neutral reagent, between separate molecules in the continuum with no explicit water, each at 1 mol/L but for water, which is pure. Against eight measured equilibria, ωB97M-V's net reactions are 28 kJ/mol (109%) too favourable for the four in which HF replaces a borate's OH, and 6 (47%) off on average for the rest.", "smiles": "C[Si](F)(F)F + O=P(O)(O)O >> C + O=P(O)(O)O[Si](F)(F)F", "free_energy_at_25_C_kJ_per_mol": {"ωB97M-V": -56.9, "PBE0-D3(BJ)": -52.2, "r²SCAN-D4": -61.7, "LC-ωPBE-D3(BJ)": -53.2, "CCSD(T)": -62.4, "ωB97M-V in C-PCM": -65.6}, "energy_without_thermal_terms_by_ωB97M-V_kJ_per_mol": -62.4}, "other_saddles_or_held_points": {"about": "These are the structures' own B3LYP-D4 energies, with no thermal terms, above the reactants' complex. None is on the paths above.", "list": [{"between": ["intermediate 2", "an adduct"], "is_a_saddle": true, "energy_kJ_per_mol": 45.3, "changing_bonds_ang": ["Si–O 2.64"]}, {"between": ["the reactants' complex", "an adduct"], "is_a_saddle": true, "energy_kJ_per_mol": 49.8, "changing_bonds_ang": ["Si–O 2.54", "Si–O 2.12"]}, {"between": ["the products' complex", "an adduct"], "is_a_saddle": true, "energy_kJ_per_mol": 145.6, "changing_bonds_ang": ["Si–C 2.13", "C–H 1.37", "O–H 1.27"]}]}, "starts_in_the_search": 8561, "series": ["Si–CH₃, with OH or F on the centre, in which what changes is the number of F groups on the centre", "SiF₃ bound to an organic group, in which what changes is the group that leaves", "SiF₃ bound to a bridging C, in which what changes is the group that leaves", "SiF₃–CH₃ with each etchant"], "structures_ang": {"the separate cluster": ["C -0.373 -0.771 -0.523", "Si 0.302 0.623 0.422", "F 0.434 0.323 1.987", "F 1.766 1.061 -0.048", "F -0.587 1.948 0.321", "H 0.281 -1.651 -0.417", "H -0.444 -0.506 -1.590", "H -1.378 -1.027 -0.152"], "the reactants' complex": ["F -2.195 1.083 1.421", "Si -0.924 0.946 2.385", "F -1.558 0.737 3.841", "F -0.252 -0.461 2.043", "C 0.213 2.360 2.334", "O -0.900 -1.343 -1.216", "P -0.631 0.100 -1.791", "O 0.150 0.911 -0.691", "O 0.354 -0.167 -2.992", "O -1.835 0.840 -2.227", "O 2.574 -1.484 -2.360", "O -2.915 -1.614 0.423", "O 2.362 -0.192 0.086", "H 0.635 2.478 1.326", "H 1.032 2.203 3.053", "H -0.327 3.280 2.609", "H -1.677 -1.429 -0.573", "H 1.008 0.482 -0.352", "H 1.192 -0.676 -2.779", "H 2.482 -2.451 -2.391", "H 3.348 -1.282 -2.910", "H -3.674 -2.028 -0.019", "H -3.225 -0.730 0.680", "H 2.201 -0.821 0.807", "H 2.561 -0.744 -0.705"], "saddle 1": ["F -2.450 -1.003 3.013", "Si -1.553 -0.822 1.641", "F -0.164 -0.506 2.402", "F -2.310 0.514 1.138", "C -1.813 -2.435 0.798", "O -0.743 1.817 -1.313", "P -0.539 0.280 -1.411", "O -1.906 -0.170 -2.059", "O 0.543 -0.061 -2.479", "O -0.239 -0.371 -0.091", "O 2.172 0.751 0.834", "O 0.611 2.981 0.496", "O 2.967 0.218 -1.720", "H -2.450 -3.094 1.404", "H -2.287 -2.278 -0.182", "H -0.845 -2.928 0.622", "H -0.219 2.304 -0.562", "H -1.972 -1.118 -2.269", "H 1.531 0.024 -2.186", "H 1.369 0.191 0.760", "H 2.621 0.480 1.649", "H 0.087 3.160 1.292", "H 1.258 2.280 0.757", "H 3.475 -0.607 -1.780", "H 2.857 0.393 -0.752"], "intermediate 1": ["F -1.972 -1.081 2.948", "Si -1.305 -0.846 1.416", "F 0.183 -0.653 2.104", "F -2.194 0.513 1.214", "C -1.834 -2.462 0.678", "O -0.862 1.841 -1.316", "P -0.661 0.321 -1.485", "O -2.002 -0.098 -2.193", "O 0.482 -0.009 -2.477", "O -0.413 -0.400 -0.181", "O 2.228 0.905 1.006", "O 0.570 2.978 0.397", "O 2.799 -0.029 -1.489", "H -2.452 -3.059 1.363", "H -2.398 -2.280 -0.250", "H -0.943 -3.047 0.400", "H -0.277 2.328 -0.587", "H -2.070 -1.037 -2.442", "H 1.452 -0.041 -2.079", "H 1.605 0.285 1.434", "H 2.949 1.038 1.641", "H 0.059 3.199 1.192", "H 1.223 2.288 0.685", "H 3.158 -0.928 -1.427", "H 2.675 0.274 -0.552"], "saddle 2": ["F -1.391 -1.528 2.595", "Si -0.681 -1.227 1.169", "F -1.906 -1.947 0.309", "F 0.711 -0.658 1.905", "C 0.503 -2.710 0.430", "O -1.382 0.418 -1.919", "P -1.772 0.993 -0.609", "O -1.015 0.305 0.584", "O -3.325 0.810 -0.392", "O -1.517 2.513 -0.412", "O 2.271 0.896 0.067", "O 0.910 3.239 -0.327", "O 0.920 -0.921 -1.467", "H 0.108 -3.106 1.393", "H 0.140 -3.431 -0.314", "H 1.591 -2.738 0.575", "H 0.118 -0.435 -1.796", "H -0.524 2.818 -0.394", "H -3.689 1.201 0.423", "H 3.239 0.928 0.125", "H 1.968 0.488 0.899", "H 1.198 3.610 -1.177", "H 1.458 2.424 -0.195", "H 0.553 -1.713 -0.391", "H 1.514 -0.229 -1.080"], "the products' complex": ["F -0.648 -1.847 1.361", "Si -0.945 -0.232 1.837", "F -1.268 1.340 2.317", "F -1.330 -0.776 3.322", "C -0.525 -0.963 -2.438", "O 2.476 0.041 -0.156", "P 1.614 1.013 0.690", "O 2.683 1.665 1.652", "O 0.887 2.051 -0.102", "O 0.681 0.130 1.563", "O -2.043 -0.044 0.581", "O 1.664 -2.369 -0.084", "O -1.496 2.028 -0.832", "H -1.234 -0.363 -3.026", "H 0.186 -1.462 -3.113", "H 0.022 -0.311 -1.746", "H 2.170 -0.950 -0.162", "H -1.952 2.828 -0.512", "H -0.478 2.090 -0.559", "H -1.076 -1.722 -1.863", "H -2.156 -0.822 0.011", "H 1.438 -2.701 -0.968", "H 0.810 -2.300 0.393", "H 2.374 2.451 2.137", "H -1.854 1.225 -0.304"], "intermediate 2": ["F -2.537 -1.725 -2.145", "Si -1.470 -0.537 -1.642", "F -1.174 -1.347 -0.235", "F -0.438 -0.885 -2.857", "C -2.639 0.896 -1.655", "O 0.860 -2.091 1.400", "P 1.525 -1.072 2.415", "O 2.478 -0.146 1.573", "O 2.209 -1.798 3.501", "O 0.391 -0.139 2.980", "O -0.468 1.743 1.332", "O 2.409 -0.406 -1.042", "O -0.050 0.668 -1.091", "H -2.387 1.557 -2.501", "H -3.682 0.571 -1.764", "H -2.540 1.494 -0.737", "H -0.020 2.591 1.487", "H 2.481 -0.268 0.575", "H 2.435 -1.330 -1.344", "H 0.173 -1.730 0.796", "H 0.054 0.579 2.364", "H -1.417 1.929 1.438", "H 3.110 0.052 -1.534", "H 0.871 0.291 -1.111", "H -0.173 1.105 -0.203"]}, "run_times": ["search by a learned potential (OrbMol-v2) plus a model of solvation (25 atoms): 777 s on 32 vCPUs (AMD EPYC).", "convergence of saddles, with the descents to their ends, by B3LYP-D4 in C-PCM water, in PySCF, 4 runs (25 atoms): 501 to 1,042 s each on 8 vCPUs (AMD EPYC).", "relaxation of the lowest candidates by B3LYP-D4 in C-PCM water, in PySCF, 6 runs (25 atoms): 38 to 450 s each on 8 vCPUs (AMD EPYC, Intel Xeon).", "vibrations by B3LYP-D4 in C-PCM water, in PySCF, 10 runs (11 to 25 atoms): 85 to 1,189 s each on 16 vCPUs (AMD EPYC).", "def2-TZVPD single points in PySCF, in four functionals in SMD water, and in ωB97M-V also in C-PCM and a vacuum, 15 runs (5 to 25 atoms): 22 to 1,310 s each on 4 vCPUs (AMD EPYC, Intel Xeon).", "search by a learned potential (OrbMol-v2) plus a model of solvation, 3 runs (5 to 8 atoms): 12 to 161 s each on 4 vCPUs (AMD EPYC).", "relaxation of the lowest candidates by B3LYP-D4 in C-PCM water, in PySCF, 6 runs (5 to 17 atoms): 18 to 437 s each on 4 vCPUs (AMD EPYC, Intel Xeon).", "vibrations by B3LYP-D4 in C-PCM water, in PySCF, 3 runs (5 to 8 atoms): 10 to 79 s each on 4 vCPUs (AMD EPYC).", "search by a learned potential (OrbMol-v2) plus a model of solvation, 3 runs (11 to 17 atoms): 78 to 428 s each on 16 vCPUs (AMD EPYC, Intel Xeon)."]}